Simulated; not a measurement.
{"material": "LaPt₂ on c-BN(001)", "family": "contacts to nitride semiconductors", "design": {"semiconductor": "c-BN", "face": "(001)", "contact": "LaPt2"}, "name": "LaPt₂ on c-BN(001)", "semiconductor": "c-BN", "semiconductor_face": "(001)", "contact": "LaPt2", "contact_structure": "relaxed from COD 1523578", "contact_space_group": "Fd-3m", "spin": "none, so any magnetic order is left out", "terminating_element": null, "segregated_element": null, "method": "Periodic cells of alternating semiconductor and contact, each with two interfaces and its own orientation of the contact, which takes the strain. The learned potential PET-MAD chose each cell's endings and arrangement. Our DFT code then relaxed all but the semiconductor's middle in r²SCAN (PAW, 480 eV). A barrier joins r²SCAN's Fermi level to the bulk's HSE06 band edges through the electrostatic potential in that middle, with spin–orbit coupling in the valence edge. It and the interface energy are means of the cell's two interfaces. The interface energy is against the bulk semiconductor and the strained contact, whose strain energy is the learned potential's, at the chemical potentials given, which are in the middle of any range that is left free, and against the pure element for any added atoms. That with no reservoir has each cell at the potentials that favour it least, of those that the two crystals allow. A relaxation has settled once its forces are under 0.12 eV/Å and the next step promises under 0.03 eV, or once they are under 0.35 eV/Å and two steps have gained under 0.03 eV.", "check_against_measurements": {"summary": "This method failed its comparison with measurements on such contacts. Against published electron barriers of 13 contacts on GaN and AlN, it was 1.16 eV off (root mean square), though studies of n-type and p-type layers differ by more than that among themselves. Within one study, the difference between two contacts was 1.00 eV off, which is worse than the 0.42 eV of predicting none. AlGaN₂, BN, most compounds and interface energies are unchecked. That comparison came before the search was made to favour stoichiometric faces, and a rerun of most of its cases was still worse than predicting none. The calculated gaps of GaN and AlN are 3.15 and 5.61 eV, against a measured 3.43 (Liu et al., MRS Proceedings) and 6.02 (Physical Review B 82, 075208, 2010). So these values are this method's, and aren't known to be a real contact's.", "properties": {}}, "notes": ["with one cell, the barrier is that of the arrangement found, and another search could give a different one", "every interface is clean and at 0 K; the search lets the outer 3 to 4 Å of each crystal mix, which for a reactive metal can take up most or all of the contact, as that may be only 11 Å thick", "the search is short and can miss the lowest arrangement, and the barriers have no image lowering or band bending", "the k-mesh is shifted to leave out the zone's centre, so states at a band's very edge aren't sampled; a negative barrier means that the Fermi level lies in the band, and its size is rough", "VASP supplied the band edges' small steps from the k-mesh to the true extrema, and the spin–orbit shift", "in choosing the cells, any more or less N than a stoichiometric face has was priced at whichever end of the semiconductor's range of chemical potentials favours it least"], "electron_barrier_eV": 3.89, "hole_barrier_eV": 1.89, "hse06_band_gap_eV": 5.78, "interface_energy_J_per_m2": 3.21, "interface_energy_with_no_reservoir_J_per_m2": 3.85, "values_are": "means over the cells", "cells_without_a_result": 0, "barrier_standard_error_eV": 0.27, "barrier_standard_error_is": "from the 0.27 eV by which such a contact's cells usually scatter", "chemical_potentials_against_the_elements_eV": {"B": -1.32, "N": -1.32, "La": -1.74, "Pt": -0.87}, "cells": [{"contact_face": "(100)", "contact_strains_percent": [3.3, 3.3], "area_angstrom2": 32.6, "formula": "B51La9N51Pt15", "electron_barrier_eV": 3.89, "hole_barrier_eV": 1.89, "interface_energy_J_per_m2": 3.21, "k_mesh": [6, 6, 1], "largest_force_eV_per_angstrom": 0.264, "relaxation_settled": true, "thickest_mixed_layer_angstrom": 0.0, "contact_atoms": 24, "contact_atoms_over_3.6_angstrom_from_the_semiconductors": 17, "structure_from_the_learned_potential": {"lattice_angstrom": [[2.555, 5.11, 0.0], [-5.11, 2.555, 0.0], [0.357, 2.1, 34.946]], "species": ["Pt", "Pt", "La", "Pt", "Pt", "La", "B", "B", "B", "N", "N", "N", "N", "N", "B", "B", "B", "B", "B", "N", "N", "N", "N", "N", "B", "B", "B", "B", "B", "N", "N", "N", "N", "N", "B", "B", "B", "B", "B", "N", "N", "N", "N", "N", "B", "B", "B", "B", "B", "N", "N", "N", "N", "N", "B", "B", "B", "B", "B", "N", "N", "N", "N", "N", "B", "B", "B", "B", "B", "N", "N", "N", "N", "N", "B", "B", "B", "B", "B", "N", "N", "N", "N", "N", "B", "B", "B", "B", "B", "N", "N", "N", "N", "N", "B", "B", "B", "B", "B", "N", "N", "N", "N", "N", "B", "B", "B", "N", "La", "Pt", "La", "Pt", "Pt", "La", "Pt", "Pt", "La", "Pt", "Pt", "La", "Pt", "Pt", "La", "Pt", "Pt", "La"], "cartesian_positions_angstrom": [[-0.822, 5.164, -12.705], [-1.739, 2.503, -12.711], [2.552, 5.1, -11.825], [-2.651, 4.222, -10.695], [0.091, 3.434, -10.699], [0.002, 6.386, -9.736], [-1.279, 3.832, -8.928], [1.124, 3.774, -8.918], [-3.686, 3.89, -8.916], [1.274, 4.991, -8.144], [-3.833, 2.668, -8.143], [1.277, 2.557, -8.091], [-1.298, 2.614, -8.085], [-1.264, 5.054, -8.09], [2.554, 5.109, -7.275], [-2.556, 2.58, -7.208], [-0.004, 5.085, -7.211], [-0.045, 2.54, -7.195], [-2.509, 5.126, -7.193], [0.005, 6.387, -6.325], [-2.531, 6.393, -6.321], [-0.021, 1.272, -6.323], [0.008, 3.822, -6.286], [-2.558, 3.843, -6.288], [-1.267, 6.391, -5.412], [-3.84, 3.832, -5.409], [1.292, 3.83, -5.408], [-1.279, 1.276, -5.412], [-1.277, 3.834, -5.388], [-3.83, 2.555, -4.512], [1.286, 5.11, -4.513], [-1.278, 2.551, -4.509], [-3.829, 5.11, -4.513], [-1.274, 5.115, -4.509], [0.003, 5.111, -3.61], [-2.553, 2.557, -3.607], [-2.55, 5.108, -3.609], [0.008, 0.0, -3.607], [0.003, 2.556, -3.609], [0.0, 6.387, -2.71], [-2.555, 3.832, -2.71], [-2.555, 6.387, -2.71], [0.0, 1.278, -2.71], [0.0, 3.832, -2.71], [1.278, 3.832, -1.807], [-1.278, 1.278, -1.807], [-1.278, 3.832, -1.807], [-1.278, 6.387, -1.807], [-3.832, 3.832, -1.807], [1.278, 5.11, -0.903], [-1.278, 2.555, -0.903], [-1.278, 5.11, -0.903], [-3.832, 2.555, -0.903], [-3.832, 5.11, -0.903], [-2.555, 5.11, 0.0], [0.0, 0.0, 0.0], [0.0, 2.555, 0.0], [0.0, 5.11, 0.0], [-2.555, 2.555, 0.0], [-2.555, 6.387, 0.903], [0.0, 1.278, 0.903], [0.0, 3.832, 0.903], [0.0, 6.387, 0.903], [-2.555, 3.832, 0.903], [-1.278, 3.832, 1.807], [-1.278, 6.387, 1.807], [-3.832, 3.832, 1.807], [1.278, 3.832, 1.807], [-1.278, 1.278, 1.807], [-1.278, 5.11, 2.71], [-3.832, 2.555, 2.71], [-3.832, 5.11, 2.71], [1.278, 5.11, 2.71], [-1.278, 2.555, 2.71], [-0.001, 2.55, 3.608], [-0.002, 5.11, 3.612], [-2.554, 2.559, 3.609], [-2.549, 5.112, 3.614], [-0.0, 0.001, 3.613], [-2.552, 6.39, 4.515], [-2.554, 1.281, 4.509], [-2.551, 3.838, 4.513], [0.004, 1.275, 4.511], [0.002, 3.824, 4.504], [-1.272, 3.831, 5.4], [-1.27, 6.398, 5.41], [1.278, 3.828, 5.409], [-1.277, 1.272, 5.409], [-3.83, 3.838, 5.411], [-1.29, 2.551, 6.294], [-1.261, 5.117, 6.291], [-3.822, 2.572, 6.317], [1.28, 5.097, 6.317], [1.272, 2.554, 6.311], [0.027, 5.061, 7.193], [-2.562, 5.116, 7.188], [-0.03, 2.543, 7.218], [-2.552, 2.595, 7.233], [-5.091, 2.561, 7.245], [-2.458, 6.402, 8.075], [-0.058, 3.805, 8.095], [-2.531, 3.845, 8.1], [-0.089, 1.296, 8.114], [-2.514, 1.316, 8.222], [-1.306, 4.081, 8.809], [-1.268, 6.154, 8.842], [-1.214, 1.119, 8.992], [-1.334, 5.093, 9.853], [1.275, 2.753, 9.871], [-0.534, 0.751, 11.008], [-0.678, 6.248, 11.803], [-3.598, 3.979, 12.893], [-0.803, 2.825, 12.892], [1.603, 4.49, 13.77], [-2.764, 2.178, 14.805], [-1.557, 4.773, 14.604], [0.287, 2.017, 15.665], [0.342, 5.266, 16.586], [-2.201, 6.555, 16.6], [-2.195, 3.43, 17.533], [0.964, 3.363, 18.456], [-0.281, 0.795, 18.493], [-0.909, 5.96, 19.42], [-3.446, 4.086, 20.373], [-0.955, 2.666, 20.378], [1.626, 4.643, 21.242]]}, "structure_relaxed_in_r2scan": {"lattice_angstrom": [[2.555, 5.11, 0.0], [-5.11, 2.555, 0.0], [0.362, 2.12, 34.998]], "species": ["Pt", "Pt", "La", "Pt", "Pt", "La", "B", "B", "B", "N", "N", "N", "N", "N", "B", "B", "B", "B", "B", "N", "N", "N", "N", "N", "B", "B", "B", "B", "B", "N", "N", "N", "N", "N", "B", "B", "B", "B", "B", "N", "N", "N", "N", "N", "B", "B", "B", "B", "B", "N", "N", "N", "N", "N", "B", "B", "B", "B", "B", "N", "N", "N", "N", "N", "B", "B", "B", "B", "B", "N", "N", "N", "N", "N", "B", "B", "B", "B", "B", "N", "N", "N", "N", "N", "B", "B", "B", "B", "B", "N", "N", "N", "N", "N", "B", "B", "B", "B", "B", "N", "N", "N", "N", "N", "B", "B", "B", "N", "La", "Pt", "La", "Pt", "Pt", "La", "Pt", "Pt", "La", "Pt", "Pt", "La", "Pt", "Pt", "La", "Pt", "Pt", "La"], "cartesian_positions_angstrom": [[-0.807, 5.154, -12.727], [-1.755, 2.512, -12.734], [2.542, 5.098, -11.831], [-2.627, 4.27, -10.713], [0.061, 3.393, -10.713], [-0.005, 6.388, -9.738], [-1.283, 3.835, -8.911], [1.101, 3.778, -8.926], [-3.667, 3.889, -8.923], [1.278, 5.0, -8.171], [-3.843, 2.664, -8.172], [1.27, 2.558, -8.107], [-1.301, 2.604, -8.096], [-1.269, 5.067, -8.097], [2.55, 5.11, -7.289], [-2.559, 2.581, -7.211], [-0.01, 5.081, -7.214], [-0.051, 2.537, -7.195], [-2.519, 5.128, -7.198], [-0.005, 6.384, -6.337], [-2.539, 6.402, -6.329], [-0.022, 1.262, -6.328], [0.004, 3.823, -6.287], [-2.561, 3.843, -6.29], [-1.276, 6.393, -5.422], [-3.842, 3.829, -5.414], [1.284, 3.831, -5.41], [-1.288, 1.276, -5.423], [-1.28, 3.83, -5.394], [-3.836, 2.553, -4.508], [1.271, 5.114, -4.511], [-1.283, 2.549, -4.503], [-3.838, 5.106, -4.508], [-1.282, 5.116, -4.509], [-0.006, 5.111, -3.61], [-2.558, 2.554, -3.608], [-2.56, 5.11, -3.609], [-0.005, -0.0, -3.612], [-0.004, 2.555, -3.607], [0.0, 6.387, -2.71], [-2.555, 3.832, -2.71], [-2.555, 6.387, -2.71], [0.0, 1.278, -2.71], [0.0, 3.832, -2.71], [1.278, 3.832, -1.807], [-1.278, 1.278, -1.807], [-1.278, 3.832, -1.807], [-1.278, 6.387, -1.807], [-3.832, 3.832, -1.807], [1.278, 5.11, -0.903], [-1.278, 2.555, -0.903], [-1.278, 5.11, -0.903], [-3.832, 2.555, -0.903], [-3.832, 5.11, -0.903], [-2.555, 5.11, 0.0], [0.0, 0.0, 0.0], [0.0, 2.555, 0.0], [0.0, 5.11, 0.0], [-2.555, 2.555, 0.0], [-2.555, 6.387, 0.903], [0.0, 1.278, 0.903], [0.0, 3.832, 0.903], [0.0, 6.387, 0.903], [-2.555, 3.832, 0.903], [-1.278, 3.832, 1.807], [-1.278, 6.387, 1.807], [-3.832, 3.832, 1.807], [1.278, 3.832, 1.807], [-1.278, 1.278, 1.807], [-1.278, 5.11, 2.71], [-3.832, 2.555, 2.71], [-3.832, 5.11, 2.71], [1.278, 5.11, 2.71], [-1.278, 2.555, 2.71], [0.002, 2.552, 3.611], [0.0, 5.105, 3.613], [-2.555, 2.556, 3.609], [-2.556, 5.105, 3.613], [0.002, 0.002, 3.612], [-2.555, 6.388, 4.511], [-2.552, 1.279, 4.508], [-2.556, 3.832, 4.512], [-0.0, 1.275, 4.516], [0.005, 3.824, 4.512], [-1.275, 3.82, 5.398], [-1.272, 6.393, 5.41], [1.281, 3.818, 5.416], [-1.281, 1.273, 5.412], [-3.83, 3.834, 5.424], [-1.284, 2.544, 6.297], [-1.262, 5.109, 6.289], [-3.82, 2.565, 6.328], [1.29, 5.095, 6.322], [1.267, 2.552, 6.33], [0.029, 5.045, 7.188], [-2.562, 5.111, 7.205], [-0.042, 2.531, 7.23], [-2.542, 2.587, 7.232], [-5.081, 2.554, 7.261], [-2.458, 6.396, 8.094], [-0.054, 3.802, 8.111], [-2.525, 3.832, 8.114], [-0.082, 1.28, 8.141], [-2.516, 1.3, 8.204], [-1.304, 4.085, 8.801], [-1.261, 6.147, 8.827], [-1.224, 1.084, 8.994], [-1.332, 5.11, 9.858], [1.26, 2.72, 9.858], [-0.589, 0.808, 11.025], [-0.728, 6.145, 11.858], [-3.573, 3.98, 12.925], [-0.803, 2.801, 12.977], [1.609, 4.529, 13.843], [-2.772, 2.194, 14.84], [-1.572, 4.77, 14.67], [0.318, 2.036, 15.697], [0.339, 5.281, 16.63], [-2.188, 6.583, 16.645], [-2.166, 3.453, 17.576], [0.969, 3.387, 18.513], [-0.266, 0.818, 18.537], [-0.893, 5.987, 19.456], [-3.438, 4.112, 20.425], [-0.954, 2.681, 20.423], [1.632, 4.654, 21.3]]}}], "notes_on_the_results": {"notes": ["the search could add or remove atoms at the chemical potentials given, as if from a reservoir, and the interface energy includes what that gained; had the two crystals been their only source, with pure elements left over, the same cells would give 3.85 J/m², or less if those elements reacted in turn"]}, "run_times": ["structure search with the learned potential PET-MAD (126 atoms): 876 s on 16 vCPUs (AMD EPYC).", "r²SCAN relaxation in our DFT code (126 atoms): 72 s on 16 vCPUs (AMD EPYC).", "r²SCAN single point in our DFT code (126 atoms): 374 s on 16 vCPUs (AMD EPYC)."]}